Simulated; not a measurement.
{"formula": "Sr2TcO4", "space_group": "I4/mmm", "property": "electric field gradients and quadrupole couplings", "method": {"name": "r²SCAN", "program": "dft", "known_error": "In our tests on 74 crystals, none a known magnet or with a U, 83 quadrupole couplings lay typically 10% from the measured ones, but small ones can be far off, and in four salts with nearly degenerate d orbitals Fe's Mössbauer splittings were mostly 1.6 to 3 times too large."}, "notes": ["The gradients are for atoms at rest. Vzz is the tensor's principal value of largest size. A coupling is the size of eQVzz/h, for the isotope's tabulated quadrupole moment Q (Stone, IAEA, INDC(NDS)-0833, 2021). A site's number counts its element's sites in the structure's order.", "The gradients are those of the magnetic state, whose order, uneven filling of the orbitals or slight distortion can give a site a gradient or an asymmetry that the structure's symmetry forbids. Where it makes a site's atoms differ, the largest is given. An NQR line leaves out the hyperfine field of that order, which would split it.", "The remaining notes are on the crystal's structure and ground state.", "r²SCAN can choose the wrong magnetic order, or give one to a crystal that really has none."], "caution": "The crystal's structure or ground state is in some doubt; see the notes after the results.", "structure": {"cell": {"a": 3.925, "c": 12.677}, "sites": [["Sr", "4e", 0, 0, 0.3538], ["Tc", "2a", 0, 0, 0], ["O", "4c", 0, 0.5, 0], ["O", "4e", 0, 0, 0.1619]], "relaxed_in": "r²SCAN", "starting_structure": "a calculated one from the Materials Project"}, "values": {"sites": {"Sr": {"Vzz_1e21_V_per_m2": -4.23, "asymmetry": 0.01, "isotope": "87Sr", "quadrupole_coupling_size_MHz": 31.2, "highest_NQR_line_MHz": 5.19}, "Tc": {"Vzz_1e21_V_per_m2": 0.31, "asymmetry": 0.13, "isotope": "99Tc", "quadrupole_coupling_size_MHz": 0.962, "highest_NQR_line_MHz": 0.16}, "O1": {"Vzz_1e21_V_per_m2": 6.61, "asymmetry": 0.08, "Vzz_axis": "at right angles to c (towards a neighbouring Tc)", "isotope": "17O", "quadrupole_coupling_size_MHz": 4.09, "highest_NQR_line_MHz": 1.23}, "O2": {"Vzz_1e21_V_per_m2": 3.88, "asymmetry": 0.01, "Vzz_axis": "along c (towards a neighbouring Tc)", "isotope": "17O", "quadrupole_coupling_size_MHz": 2.4, "highest_NQR_line_MHz": 0.72}}}, "ground_state": {"method": "r²SCAN", "program": "dft", "energy_above_hull_meV_per_atom": 0, "magnetic_order": "antiferromagnetic"}, "notes_on_the_results": {"notes": ["By Löwdin's projections, O1's p orbital along the axis of Vzz holds 1.54 electrons, and the two across it 1.72 each on average; O2's p orbital along the axis of Vzz holds 1.59 electrons, and the two across it 1.70 each on average. These counts move charge from anions to cations, so they compare only between sites with like neighbours, and to about 0.03 electron. In our tests an imbalance of under 0.2 electron followed the gradient poorly.", "The remaining notes are on the crystal's structure and ground state.", "Without a U, the gap in r²SCAN of a compound with moments on an open d shell can be several times too narrow."]}, "run_times": {"this_property": ["r²SCAN single point with electric field gradients (14 atoms, 200 k-points, spin-polarised): 11 s on 16 vCPUs (AMD EPYC).", "r²SCAN single point (14 atoms, 200 k-points, spin-polarised): 15 s on 16 vCPUs (AMD EPYC).", "Together these used 6.9 vCPU-minutes."]}}